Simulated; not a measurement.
{"formula": "NaTlOsF6", "space_group": "P312", "property": "band gap", "method": {"name": "HSE06, without phonons or spin–orbit coupling", "program": "dft", "known_error": "In our one test on a magnet of a 4d or 5d metal HSE06's gap was about 2 eV wider than the measured one, and in 44 magnetic insulators of 3d metals it missed by 0.7 eV on average."}, "notes": ["The least direct gap is taken within one spin.", "HSE06's band edges were sought on its k-mesh, at points where the ground state's bands lie at or near their edges, and where its own levels pointed to a narrower gap. So a place that symmetry doesn't fix is usually taken from those bands, and is only rough.", "HSE06 with spin–orbit coupling isn't set up here for magnets.", "Spin–orbit coupling, which is left out, may change this gap.", "Coordinates of k are in the reciprocal axes of the conventional cell.", "The remaining notes are on the crystal's structure and ground state.", "The magnetic orders were compared without spin–orbit coupling, which is strong on Os, and can change which is lowest.", "r²SCAN can choose the wrong magnetic order, or give one to a crystal that really has none."], "caution": "The crystal's structure or ground state is in some doubt; see the notes after the results.", "structure": {"cell": {"a": 5.754, "c": 5.74}, "sites": [["Na", "1a", 0, 0, 0], ["Tl", "1d", "1/3", "2/3", 0.5], ["Os", "1e", "2/3", "1/3", 0], ["F", "6l", 0.3775, 0.0566, 0.8118]], "relaxed_in": "r²SCAN", "starting_structure": "a calculated one from the Alexandria database"}, "values": {"band_gap_eV": 2.24, "gap_type": "indirect", "valence_top_at": "M", "conduction_bottom_at": "near k = (0.24, 0.24, 0.39)", "least_direct_gap_eV": 2.29, "least_direct_gap_at": "L", "band_gap_with_spin_orbit_eV": null}, "ground_state": {"method": "r²SCAN", "program": "dft", "energy_above_hull_meV_per_atom": 47, "band_gap_eV": 0.7, "band_gap_with_spin_orbit_eV": 0.64, "magnetic_order": "ferromagnetic", "kind_of_order_is_decided_in_this_method": false}, "notes_on_the_results": {"notes": ["Both edges belong to the minority spin.", "The remaining notes are on the crystal's structure and ground state.", "The magnetic order is undecided, since the lowest states are too close to rank with confidence.", "The gap depends on the order: in r²SCAN and on the same k-points, another state, with opposed spins and no net moment, has a gap that is 0.07 eV wider.", "A distortion to a lower symmetry strains the crystal by up to 1.2% and shifts atoms by up to 0.08 Å, which is averaged out in the structure that is given."]}, "run_times": {"this_property": ["HSE06 single point with band energies (9 atoms, 45 k-points, bands at 8 k-points, spin-polarised): 52 s on 16 vCPUs (Intel Xeon)."]}}